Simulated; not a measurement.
{"formula": "ZrS2", "space_group": "P6_3mc", "property": "Bader charges", "method": {"name": "r²SCAN+rVV10, with Bader's analysis of the density", "program": "our DFT code", "known_error": "In our tests on over 100 crystals, our DFT code's and VASP's mean charges of an element differed by 0.01 e in the median, and by about 0.3 e at most, in perchlorates, where our DFT code's match a calculation with all the electrons."}, "notes": ["A Bader charge is not an oxidation state: in a salt it's usually smaller, and in an alloy it also counts how the atoms share the space.", "Our own script averages the atoms' charges, and gives any maximum of the density on a bond between two like atoms of a non-metal or metalloid to those atoms.", "The remaining notes are on the crystal's structure and ground state.", "The gap in r²SCAN+rVV10 is typically 20 to 30% too narrow, by our tests."], "values": {"mean_charges_e": {"Zr": 2.19, "S": -1.1}, "mean_basin_volumes_Å3": {"Zr": 12.3, "S": 28.6}}, "structure": {"cell": {"a": 3.677, "c": 11.854}, "sites": [["Zr", "2b", "1/3", "2/3", 0], ["S", "2a", 0, 0, 0.1216], ["S", "2b", "1/3", "2/3", 0.3785]], "relaxed_in": "r²SCAN+rVV10", "starting_structure": "a calculated one from the Open Quantum Materials Database"}, "ground_state": {"method": "r²SCAN+rVV10", "program": "our DFT code", "energy_above_hull_meV_per_atom": 0, "magnetic_order": "none"}, "notes_on_the_results": {"notes": ["The remaining notes are on the crystal's structure and ground state.", "The crystal's relaxation began in space group Cmc2_1 with 6 atoms in the primitive cell, and ended within 0.03 Å of the higher symmetry of space group P6_3mc."]}, "run_times": {"this_property": ["Our DFT code, r²SCAN+rVV10 single point with Bader charges (6 atoms, 300 k-points): 17 s on 4 vCPUs (AMD EPYC)."]}}